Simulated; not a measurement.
{"formula": "Sc3Pt4Ga4", "space_group": "Immm", "property": "plasma frequency and Fermi velocity", "method": {"name": "r²SCAN", "program": "The DFT code and BoltzTraP2 26.3.1", "known_error": "In our tests on 28 metals, its plasma frequencies missed the measured ones by 13% in the median and were mostly too high, most of all in the magnets Fe and FeSn, at 1.7 and 2.6 times the measured."}, "notes": ["BoltzTraP2 interpolated the bands from 3555 irreducible k-points. The sums over the Fermi surface are at 300 K, without spin–orbit coupling. The plasma frequency is Drude's, unscreened. All electrons are taken to have one mean free path λ, which isn't calculated. Correlations that make electrons heavier are left out."], "structure": {"cell": {"a": 3.611, "b": 7.374, "c": 14.453}, "sites": [["Sc", "2a", 0, 0, 0], ["Sc", "4j", 0.5, 0, 0.3858], ["Pt", "4h", 0, 0.1997, 0.5], ["Pt", "4i", 0, 0, 0.2282], ["Ga", "8l", 0, 0.2944, 0.3321]], "relaxed_in": "r²SCAN", "starting_structure": "a calculated one from the Alexandria database"}, "values": {"plasma_frequency_eV": 3.89, "rms_fermi_velocity_1e5_m_per_s": 4.02, "resistivity_times_mean_free_path_1e-16_ohm_m2": 15.1, "lowest_plasma_frequency_eV": 3.02, "highest_plasma_frequency_eV": 5.01, "resistivity_times_mean_free_path_along_best_axis_1e-16_ohm_m2": 8.73, "resistivity_times_mean_free_path_along_worst_axis_1e-16_ohm_m2": 24.2}, "ground_state": {"method": "r²SCAN", "program": "dft", "energy_above_hull_meV_per_atom": 93, "magnetic_order": "none"}, "notes_on_the_results": {"notes": ["The plasma frequency is 5.01 eV along a, 3.35 along c and 3.02 along b, with a root mean square of 3.89. On their own k-mesh, these sums have 0.63 states per eV and atom at the Fermi level.", "The resistivity times λ is 8.73 × 10⁻¹⁶ Ω m² along a, 23.6 along c and 24.2 along b, with a harmonic mean of 15.1."]}, "run_times": {"this_property": ["r²SCAN single point with band energies, 11 runs (11 atoms, 288 k-points): from 9 s (bands at 76 k-points) to 49 s (bands at 1,185 k-points) on 16 vCPUs, summing to 4.6 min.", "BoltzTraP2, band interpolation and Boltzmann transport, 4 runs (11 atoms, 7 bands): from 5 s (76 irreducible k-points) to 11 s (1,272 irreducible k-points) on 4 vCPUs (Intel Xeon), summing to 28 s.", "BoltzTraP2, band interpolation and Boltzmann transport (11 atoms, 7 bands, 3,555 irreducible k-points): 45 s on 32 vCPUs (AMD EPYC).", "Together these used 1.7 vCPU-hours."]}}